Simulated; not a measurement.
{"formula": "Li2In2Te3S", "space_group": "C2", "property": "refractive index and optical absorption", "method": {"name": "r²SCAN+rVV10 by independent particles, moved to HSE06's gap, without excitons, local fields, phonons or spin–orbit coupling", "program": "dft", "known_error": "In our tests on 54 crystals with direct gaps over 1.2 eV, it missed the refractive index measured below the gap by 3% on average, while Abbe numbers were about a quarter too high, and absorption near the edge was often only half the measured."}, "notes": ["If p, d or f levels of Te form a band edge, spin–orbit coupling mixes them, which can shrink the spread between polarisations.", "The onsets share the error of HSE06's gap. In our tests on 150 semiconductors to which it gave 1 to 4 eV, HSE06 missed the measured gap by 0.3 eV on average, and was up to about 1 eV too narrow in ionic ones.", "The remaining notes are on the crystal's structure and ground state.", "The gap in r²SCAN+rVV10 is typically 20 to 30% too narrow, by our tests.", "With spin–orbit coupling a gap in r²SCAN+rVV10 is usually too narrow, so it needn't be nearer the real one than the gap without."], "caution": "Some of these results are doubtful; see the notes after them.", "values": {"refractive_index_at_long_wavelengths": 2.51, "electronic_permittivity": 6.32, "refractive_index_at_589_nm": 2.8, "refractive_index_at_589_nm_by_polarisation": {"along b": 2.76, "at 46° from c": 2.78, "at 20° from a": 2.86}, "birefringence_at_long_wavelengths": 0.032, "birefringence_at_589_nm": 0.091, "abbe_number": null, "onset_of_direct_absorption_at_1_per_μm_eV": 2.37, "onset_above_band_gap_eV": 0.09, "onset_of_direct_absorption_at_10_per_μm_eV": 2.91, "direct_absorption_at_589_nm_per_μm": 0, "efficiency_of_an_ideal_solar_cell_0.5_μm_thick_by_direct_absorption_percent": 14.4}, "structure": {"cell": {"a": 13.551, "b": 6.333, "c": 6.185, "beta": 116.08}, "sites": [["Li", "4c", 0.1083, 0, 0.8262], ["In", "4c", 0.1224, 0.4573, 0.3849], ["Te", "2a", 0, 0.7245, 0], ["Te", "4c", 0.2495, 0.7175, 0.7707], ["S", "2b", 0, 0.2335, 0.5]], "relaxed_in": "r²SCAN+rVV10", "starting_structure": "a calculated one from the Open Quantum Materials Database"}, "ground_state": {"method": "r²SCAN+rVV10", "program": "dft", "energy_above_hull_meV_per_atom": 12, "magnetic_order": "none"}, "notes_on_the_results": {"notes": ["Every transition is moved up by 0.40 eV, which makes the least direct gap 2.28 eV, as in HSE06. That is also its band gap.", "The transition across r²SCAN+rVV10's least direct gap, at Γ, is allowed: its Kane energy 2|p|²/m is 2.87 eV, as a mean over polarisations.", "Some polarisation reaches 1 per μm at 2.29 eV, and at 2.66 eV all of them do, a spread of 0.37 eV. The first polarisation lies at 11° from a and the last at 39° from c, 88° apart.", "Up to 9 eV, the mean ε₂, smoothed by 0.1 eV, has peaks of 6.4 at 3.4 eV and 9.1 at 5.8 eV.", "The mean index rises by 0.3388 from 656 to 486 nm, for an Abbe number of 5.3, which doesn't count, since the crystal absorbs at or near those wavelengths.", "Sunlight (AM1.5G) offers 9.3 mA/cm² above the band gap of 2.28 eV, of which a film 500 nm thick on a mirror, with no reflection at its front, absorbs 7.9. With only the radiative loss of a perfect absorber with that gap, a film's efficiency would be 14.4%.", "Spin–orbit coupling, which is left out, narrows the least direct gap by 0.17 eV, and may move the onsets by as much."]}, "run_times": {"this_property": ["HSE06 single point with band energies (8 atoms, 42 k-points, bands at 6 k-points): 21 s on 16 vCPUs (Intel Xeon).", "r²SCAN+rVV10 single point with independent-particle optics (8 atoms, 75 k-points, 86 bands, k·p interpolation between the k-points): 92 s on 4 vCPUs (Intel Xeon).", "r²SCAN+rVV10 single point with independent-particle optics (8 atoms, 75 k-points, 1 k-point for the optics, 16 empty bands): 69 s on 4 vCPUs (Intel Xeon).", "Together these used 16 vCPU-minutes."]}}